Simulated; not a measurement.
{"defect": "interstitial N", "place": "6.8 Å from the electrode's outer plane at interface 1, in the amorphous Al₂O₃", "stack": "amorphous Al₂O₃ between Mo(110) electrodes with 6.2 more O per nm²", "series": ["Interstitial N, in a stack of amorphous Al₂O₃ between Mo(110) electrodes with 6.2 more O per nm², by its depth", "Interstitials in the middle of the oxide, in a stack of amorphous Al₂O₃ between Mo(110) electrodes with 6.2 more O per nm², by the element", "Interstitial N in the middle of the oxide, for amorphous Al₂O₃ between electrodes, by the electrode"], "model": "The clean cell has 259 atoms and an area of 112 Å², with sides of 10.3 and 10.9 Å. It repeats the electrode and the oxide with no vacuum, so it's a shorted capacitor with two interfaces, whose outer planes of metal are 19.3 Å apart. The electrode is 5 atomic planes of bcc Mo(110). It has r²SCAN's lattice. The oxide has 7 O atoms beyond its formula for each interface. So thin a glass lies partly in layers along the electrodes. The learned potential PET-MAD melted the oxide and cooled it over 19 ps to its bulk's density, with springs that kept the electrode whole and the layers from mixing. r²SCAN took one of 3 such stacks, in which less space charge was frozen than in the lowest, tried 14 local disturbances on it (none of the last round lowered it by over 0.06 eV), and relaxed its atoms and period. It is one model, and a real interface has many structures. A barrier comes from a straight line through the oxide's inner potentials, extended towards the metal, though in a glass they can bend. ", "method": "Plane-wave PAW DFT, with waves that fade out about a cutoff of 510 eV and end at 561, a shifted 2×2×1 k-mesh and 0.2 eV of Gaussian smearing, extrapolated to none. The meta-GGA r²SCAN and the screened hybrid HSE06 each relaxed all the atoms, and the meta-GGA LAK is a single point on r²SCAN's structures. Each functional's last run had a search for lower electronic states, and a free spin unless a note says otherwise. A hybrid gives the oxide the widest gap of these, and is the least suited to the metal. The learned potential PET-MAD relaxed 31 starts at this site. r²SCAN relaxed 3 of the resulting forms, and then the lowest with its ions moved as for a higher and a lower charge. HSE06 began from r²SCAN's lowest, from any near rival of another charge, and with those moves if a level lay near the Fermi level. Before r²SCAN's lowest form was chosen, another learned potential relaxed 64 distortions of the best so far, and r²SCAN relaxed 3 of the new forms that it gave. The lattice is the clean stack's. Every formation energy includes r²SCAN's step to a 4×4×1 mesh, which is +0.00 eV. The oxide's band edges are its bulk's in the same functional, lined up by the potential at its inner atoms. A glass's lie in the tails of its bands. The cell is neutral, so any charge on the defect comes from the electrodes, whose Fermi level sets it. Every value is for this cell's 8.9 × 10¹³ defects per cm², with no correction to a lone defect. Inside the oxide that density favours smaller charges, lowers a positive defect's levels and raises a negative one's. No value has vibrations or temperature.", "known_errors": "Against 10 measured barriers for electrons, in stacks with stoichiometric interfaces, HSE06 was 1.34 eV off on average (42% of their size), mostly too low. That failed our check, as it did no better between like cases than predicting no change. Against 8 measured barriers for electrons, in stacks with oxidised interfaces, HSE06 was 0.80 eV off on average (25% of their size), mostly too low. That failed our check, as it did no better between like cases than predicting no change. A defect's shift of the barrier had the measured sign in 9 of 9 cases in HSE06, as a median over sites, though 7 of those medians were under 0.1 eV. No formation energy or size of a shift was checked. Where this model's barriers differ from a real gate's, a defect inside the oxide can take another charge there, and its energy differs by about its charge times that. In r²SCAN, doubling the cell's area (at one k-point) lowered the formation energies of charged defects inside the oxide by 0.07 to 0.21 eV in HfO₂ (four cases, averaging 3.5% of their mean size) and by 0.4 to 0.5 eV in SiO₂ (three, 23%). It moved two in amorphous Al₂O₃ by −0.1 and +0.7 eV, the second of which had rebuilt the small cell's glass, and two at an interface by up to 0.06 eV. A harder search, from other random starts, agreed within 0.02 eV in 22 of 23 sampled cases, and lowered one O vacancy in a glass by 1.4 eV (23%). Both used only PET-MAD. Further starts from another learned potential lowered 5 of 50 cases by over 0.1 eV, by a median of 0.4 eV (19%) and up to 4.8, and the method says whether this case had those. No search annealed, so a lower form can still be missed, above all in a glass.", "notes": ["In HSE06 and r²SCAN the bonding also changed over 5 Å from the defect (5 bonds), which is particular to this model, and the bands' shifts include that dipole.", "In HSE06 charge −2 is only 0.07 eV higher.", "In LAK charge −2 is as low, within 0.01 eV.", "By a continuum model that is good to about a factor of two, with a charge of −3 its periodic copies raise the formation energy by roughly 0.9 eV, against a lone defect's between the same electrodes.", "Only places within 3 to 4 Å of one void were tried, and in a glass a search from 1 Å away has ended half an eV apart.", "In LAK and r²SCAN a level near it lies at the Fermi level and is partly filled, so its charge there isn't a whole one, and depends on the smearing and on this density of defects."], "conventions": "A formation energy exchanges atoms with N₂ molecules. Edges and peaks count from the Fermi level, and the near atoms' places from the defect, with z rising through the oxide from interface 1 to 2. The barrier runs from the Fermi level to the oxide's conduction edge, and HSE06's is for its own relaxed stack. The bands' shift fades towards a far electrode because the two are shorted. A peak is one in the density of Kohn–Sham states on the oxide's atoms near the defect, between −5 and +2.8 eV, and isn't a charge transition level. An orbital of both spins that lay wholly on those atoms would count as two states. The defect's charge state counts from the clean site, and is inferred from the count of electrons, the spin and the electrode's gain of Bader electrons, where those agree. Other charge states are given if they were found within 0.7 eV in r²SCAN, or 0.35 in HSE06. The electrode's gain is a tenth to four fifths of the charge, since the oxide's polarisation offsets part of it, and its outer layer can take part.", "formation_energy_eV": {"HSE06": 2.19, "LAK": 2.07, "r²SCAN": 1.85}, "inferred_charge_state": {"HSE06": "−3", "LAK": "not clear", "r²SCAN": "not clear"}, "other_charge_states_found_eV_higher": {"HSE06": {"−2": 0.07}, "LAK": {"−2": 0.0}}, "electron_barrier_of_the_clean_interface_eV": {"HSE06": 1.69, "LAK": 1.5, "r²SCAN": 1.46}, "agreement_of_the_functionals": {"formation_energy": "the same sign in all, with a spread of 0.34 eV, or 17% of its mean size"}, "relaxed_structure": {"HSE06": {"bonds_angstrom": {"N260": {"Al174": 1.78, "Al241": 1.83, "Al132": 1.91}}, "new_bonds_between_host_atoms_angstrom": {"Mo5–O156": 2.32, "O86–Al174": 1.92, "Al112–O256": 2.22, "Al119–O139": 2.01, "Al126–O189": 2.07, "O152–Al169": 1.9, "Al186–O212": 2.05}, "broken_bonds_angstrom": {"O86–Al116": 2.61, "O144–Al241": 3.05, "O147–Al174": 3.58, "Al148–O184": 2.69, "O152–Al174": 3.38, "O156–Al229": 2.44, "Al169–O248": 2.65}, "largest_move_of_a_host_atom_angstrom": {"within 5 Å": 1.51, "beyond": 0.48}, "near_atoms_angstrom": {"N260": [0.0, 0.0, 0.0], "Al174": [1.35, -1.12, -0.29], "Al241": [-1.37, -0.16, -1.21], "Al132": [-0.78, -0.25, 1.73], "O196": [-0.4, -2.07, 1.56], "O139": [-1.72, 1.41, 1.57], "O149": [-1.96, 1.53, -1.48], "O191": [0.74, -2.77, -0.62], "Al199": [-0.55, 2.71, 1.14], "O151": [-3.02, -0.13, -0.12], "O189": [-1.89, -2.08, -1.2], "O86": [2.3, -1.53, 1.33], "O152": [-0.75, -0.77, -2.92], "O164": [1.12, 2.25, 1.84], "Al128": [-1.02, -3.06, 0.11], "O180": [0.34, 3.22, -0.31], "O172": [2.88, -1.17, -1.32]}}, "r²SCAN": {"bonds_angstrom": {"N260": {"Al174": 1.79, "Al241": 1.85, "Al132": 1.93}}, "new_bonds_between_host_atoms_angstrom": {"O86–Al174": 1.91, "Al119–O139": 2.04, "Al126–O189": 2.07, "O152–Al169": 1.91, "Al186–O212": 2.09}, "broken_bonds_angstrom": {"O86–Al116": 2.62, "O144–Al241": 2.98, "O147–Al174": 3.55, "Al148–O184": 2.66, "O152–Al174": 3.38, "Al169–O248": 2.55}, "largest_move_of_a_host_atom_angstrom": {"within 5 Å": 1.47, "beyond": 0.47}}}, "other_minima_without_the_electronic_search": {"HSE06": [{"eV_higher": 0.07, "bonded_to": "three Al", "spin_in_the_oxide_muB": 1.0}], "r²SCAN": [{"eV_higher": 0.04, "bonded_to": "three Al", "spin_in_the_oxide_muB": 0.9}, {"eV_higher": 0.24, "bonded_to": "three Al", "spin_in_the_oxide_muB": 1.0}, {"eV_higher": 0.64, "bonded_to": "three Al", "spin_in_the_oxide_muB": 1.0}, {"eV_higher": 0.79, "bonded_to": "three Al and one O"}, {"eV_higher": 1.21, "bonded_to": "three Al", "spin_in_the_oxide_muB": 1.0}]}, "electrons": {"HSE06": {"oxide_edges_nearest_the_defect_in_the_clean_stack_eV": {"valence": -3.78, "conduction": 1.66}, "those_edges_as_the_layer_of_defects_shifts_them_eV": {"valence": -2.69, "conduction": 2.75}, "peaks_that_it_adds_in_that_gap": [{"eV": -2.17, "state": "filled", "states_on_the_near_atoms": 1.8, "mostly_on": ["N260", "O196"]}, {"eV": -0.72, "state": "filled", "states_on_the_near_atoms": 1.9, "mostly_on": ["N260"]}], "bader_electrons_gained_by_the_electrode": -1.33, "bader_charges": {"N260": -2.38, "Al174": 2.52, "Al241": 2.55, "Al132": 2.56}, "their_changes_from_the_clean_stack": {"Al174": -0.04, "Al241": -0.03, "Al132": -0.01}, "spin_on_the_near_atoms_muB": 0.0, "shift_of_the_oxide's_bands_eV_by_distance_from_that_interface": {"4 Å": 0.86, "7 Å": 1.1, "11 Å": 0.98, "13 Å": 0.68, "16 Å": 0.31}}, "LAK": {"oxide_edges_nearest_the_defect_in_the_clean_stack_eV": {"valence": -3.0, "conduction": 1.48}, "those_edges_as_the_layer_of_defects_shifts_them_eV": {"valence": -2.0, "conduction": 2.48}, "peaks_that_it_adds_in_that_gap": [{"eV": -0.58, "state": "filled", "states_on_the_near_atoms": 1.0, "mostly_on": ["N260", "O196"]}, {"eV": -0.11, "state": "at the Fermi level", "states_on_the_near_atoms": 1.0, "mostly_on": ["N260"]}], "bader_electrons_gained_by_the_electrode": -1.25, "bader_charges": {"N260": -2.27, "Al174": 2.55, "Al241": 2.58, "Al132": 2.58}, "their_changes_from_the_clean_stack": {"Al174": -0.03, "Al241": -0.02, "Al132": -0.01}, "spin_on_the_near_atoms_muB": 0.22, "shift_of_the_oxide's_bands_eV_by_distance_from_that_interface": {"4 Å": 0.8, "7 Å": 1.02, "11 Å": 0.9, "13 Å": 0.67, "16 Å": 0.32}}, "r²SCAN": {"oxide_edges_nearest_the_defect_in_the_clean_stack_eV": {"valence": -2.93, "conduction": 1.44}, "those_edges_as_the_layer_of_defects_shifts_them_eV": {"valence": -1.97, "conduction": 2.4}, "peaks_that_it_adds_in_that_gap": [{"eV": -0.62, "state": "filled", "states_on_the_near_atoms": 1.0, "mostly_on": ["N260", "O196"]}, {"eV": -0.11, "state": "at the Fermi level", "states_on_the_near_atoms": 1.0, "mostly_on": ["N260"]}], "bader_electrons_gained_by_the_electrode": -1.21, "bader_charges": {"N260": -2.25, "Al174": 2.54, "Al241": 2.57, "Al132": 2.57}, "their_changes_from_the_clean_stack": {"Al174": -0.04, "Al241": -0.02, "Al132": -0.01}, "spin_on_the_near_atoms_muB": 0.22, "shift_of_the_oxide's_bands_eV_by_distance_from_that_interface": {"4 Å": 0.76, "7 Å": 0.99, "11 Å": 0.88, "13 Å": 0.64, "16 Å": 0.31}}}, "run_times": ["search of the defect's forms with the learned potential PET-MAD (260 atoms): 421 s on 16 vCPUs (AMD EPYC).", "relaxation with r²SCAN, 10 runs (259 to 260 atoms): 69 to 1,415 s each on 16 vCPUs (AMD EPYC, AMD EPYC 9755, Intel Xeon, Intel Xeon 6975P-C).", "single point with r²SCAN, 4 runs (259 to 260 atoms): 315 to 1,903 s each on 16 vCPUs (AMD EPYC, Intel Xeon).", "relaxations with a learned potential, and not DFT (260 atoms): 16 s on one shared H100.", "single point with r²SCAN (260 atoms): 1,224 s on 32 vCPUs (AMD EPYC 9755).", "single point with HSE06 (259 atoms): 155 s on one H200.", "relaxation with HSE06, 2 runs (259 atoms): 27 to 38 s each on one H100.", "single point with HSE06, 3 runs (259 to 260 atoms): 126 to 172 s each on one H100.", "relaxation with HSE06, 4 runs (260 atoms): 1,453 to 3,441 s each on 32 vCPUs (AMD EPYC, AMD EPYC 9755, Intel Xeon).", "run in the DFT code that needed a larger machine, 2 runs (260 atoms): 3,308 to 6,712 s each on 32 vCPUs (Intel Xeon).", "single point with LAK, 3 runs (259 to 260 atoms): 894 to 1,853 s each on 16 vCPUs (AMD EPYC, AMD EPYC 9755, Intel Xeon)."]}